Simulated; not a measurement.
{"formula": "Mg2AsN3", "space_group": "Cmc2_1", "property": "Seebeck coefficient against doping and temperature", "of": {"carriers": "electrons"}, "method": {"name": "Boltzmann equation at a constant relaxation time, on r²SCAN's bands with spin–orbit coupling", "program": "The DFT code and BoltzTraP2 26.3.1"}, "notes": ["BoltzTraP2 interpolated the bands from 255 k-points that symmetry leaves distinct, and misses further points near the edges by about 3 meV.", "Each mass is that of one parabolic band with as many electrons and the same conductivity or Seebeck coefficient.", "The values without an axis are for grains of all orientations side by side.", "While one sign of carrier conducts, the coefficient depends on how the relaxation time changes with energy, and not on its length. The second set of values has scattering in proportion to the density of states, which in doped crystals missed measurements by more, nearly always falling short, and sometimes had the wrong sign.", "The highest power factor is sought among the dopings of 10¹⁷ to 10²¹ per cm³ that give the coefficient the carriers' own sign, and leave the Fermi level within 0.5 eV of the gap.", "Doping only moves the Fermi level in the static crystal's bands, which is crude at 10²¹ per cm³. Phonon drag and polarons are left out, and whether the crystal can be so doped or so heated isn't calculated.", "The remaining notes are on the crystal's structure and ground state.", "The gap in r²SCAN is typically 20 to 30% too narrow, by our tests."], "caution": "Some of these results are doubtful; see the notes after them.", "structure": {"cell": {"a": 9.93, "b": 5.745, "c": 5.036}, "sites": [["Mg", "8b", 0.1661, 0.163, 0], ["As", "4a", 0, 0.3334, 0.5005], ["N", "4a", 0, 0.3675, 0.8674], ["N", "8b", 0.1494, 0.1884, 0.4138]], "relaxed_in": "r²SCAN", "starting_structure": "a calculated one, made by putting other elements into a structure from the Materials Project or the Crystallography Open Database and relaxing it with the learned potential PET-OMat"}, "values": {"net_doping_per_cm3": [1e+18, 1e+19, 1e+20, 1e+21], "seebeck_coefficient_microvolt_per_K": {"300 K": [-336, -154, -43, null], "600 K": [-427, -235, -82, null], "900 K": [-481, -286, -117, null]}, "seebeck_coefficient_with_scattering_by_density_of_states_microvolt_per_K": {"300 K": [-287, -115, -23, null], "600 K": [-376, -187, -48, null], "900 K": [-428, -234, -73, null]}, "seebeck_coefficient_by_axis_microvolt_per_K": {"a": {"300 K": [-336, -154, -42, null], "600 K": [-427, -235, -82, null], "900 K": [-481, -286, -116, null]}, "b": {"300 K": [-337, -155, -43, null], "600 K": [-427, -235, -83, null], "900 K": [-482, -287, -118, null]}, "c": {"300 K": [-336, -154, -43, null], "600 K": [-427, -235, -83, null], "900 K": [-481, -286, -117, null]}}, "conductivity_over_relaxation_time_1e18_per_ohm_m_s": {"300 K": [0.094, 0.92, 8.2, null], "600 K": [0.09, 0.89, 8.1, null], "900 K": [0.086, 0.85, 7.8, null]}, "conductivity_over_relaxation_time_by_axis_1e18_per_ohm_m_s": {"a": {"300 K": [0.085, 0.83, 7.4, null], "600 K": [0.081, 0.8, 7.3, null], "900 K": [0.077, 0.77, 7.0, null]}, "b": {"300 K": [0.091, 0.89, 8.0, null], "600 K": [0.087, 0.86, 7.9, null], "900 K": [0.083, 0.83, 7.7, null]}, "c": {"300 K": [0.11, 1.0, 9.2, null], "600 K": [0.1, 0.99, 9.0, null], "900 K": [0.096, 0.95, 8.8, null]}}, "fermi_level_above_the_conduction_band_bottom_eV": {"300 K": [-0.03, 0.04, 0.25, null], "600 K": [-0.13, 0.01, 0.24, null], "900 K": [-0.24, -0.05, 0.22, null]}, "conductivity_mass_in_electron_masses": {"300 K": [0.3, 0.31, 0.34, null], "600 K": [0.31, 0.32, 0.35, null], "900 K": [0.33, 0.33, 0.36, null]}, "seebeck_mass_in_electron_masses": {"300 K": [0.29, 0.3, 0.31, null], "600 K": [0.3, 0.3, 0.31, null], "900 K": [0.3, 0.3, 0.31, null]}, "highest_power_factor_over_relaxation_time_1e10_W_per_m_K2_s": {"300 K": 2.2, "600 K": 6.1, "900 K": 11}, "doping_at_that_power_factor_per_cm3": {"300 K": 1e+19, "600 K": 4e+19, "900 K": 7e+19}, "seebeck_coefficient_at_that_power_factor_microvolt_per_K": {"300 K": -131, "600 K": -136, "900 K": -138}, "gap_of_these_bands_eV": 3.26}, "ground_state": {"method": "r²SCAN", "program": "dft", "energy_above_hull_meV_per_atom": 0, "magnetic_order": "none"}, "notes_on_the_results": {"notes": ["The bands have a gap of 3.26 eV, against a gap of 3.26 eV without spin–orbit coupling.", "Within 0.3 eV of their bottom, the conduction bands have minima at Γ (one valley).", "A null Seebeck coefficient at one doping is where the Fermi level would lie over 0.5 eV beyond the gap, which wasn't calculated."], "on_the_method": {"known_error": "In our only tests with gaps over 1 eV in r²SCAN, on three oxides and TiCoSb, whose gaps reach 2.2 eV, it fell short of all 14 measured coefficients, typically by a third."}}, "run_times": {"this_property": ["r²SCAN+SOC single point with band energies, 3 runs (12 atoms, 72 k-points): from 16 s (bands at 58 k-points) to 34 s (bands at 152 k-points) on 16 vCPUs (AMD EPYC), summing to 73 s.", "BoltzTraP2, band interpolation and Boltzmann transport (12 atoms, 14 bands, 255 irreducible k-points): 8 s on 4 vCPUs (AMD EPYC).", "BoltzTraP2, band interpolation and search for valleys (12 atoms, 14 bands, 255 irreducible k-points): 3 s on 4 vCPUs (AMD EPYC).", "Together these used 20 vCPU-minutes."]}}